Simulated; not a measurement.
{"material": "amorphous Ge₃₈As₃₂S₃₀", "nominal_atomic_percent": {"As": 32.0, "Ge": 38.0, "S": 30.0}, "how_its_cells_were_made": "A learned potential (a NEP) cooled 6 melts of about 100 atoms (starting temperature 1200 K) at 0.7 K/ps, under 0.3 GPa, and another, PET-MAD, annealed them. VASP, in r²SCAN+rVV10 without spin, then relaxed each glass's atoms and volume at 0 K. The melts were cooled under a load, which was chosen to bring six trial glasses near their measured densities. So fast a quench leaves more disorder than a real glass has, and the composition may really crystallise or unmix.", "cell": "Number 3 of 6. One cell's values scatter about the glass's.", "atoms_in_the_cell": {"As": 32, "Ge": 38, "S": 30}, "structure": {"method": "A learned potential's quench, last relaxed in r²SCAN+rVV10 by our DFT code.", "cubic_cell_side_angstrom": 13.438, "positions_angstrom": {"As": [[5.73, 8.97, 9.09], [0.27, 3.55, 8.81], [11.44, 7.03, 6.06], [7.95, 3.41, 1.33], [12.42, 1.52, 3.84], [10.61, 0.32, 2.56], [6.86, 2.41, 12.74], [13.2, 9.26, 9.17], [4.83, 10.16, 5.56], [5.07, 8.32, 2.63], [1.05, 6.16, 7.32], [11.29, 6.33, 9.7], [7.67, 13.01, 5.62], [0.26, 13.14, 0.13], [9.89, 3.71, 5.85], [9.08, 5.59, 0.71], [11.48, 12.23, 0.81], [1.25, 12.19, 2.79], [2.48, 10.62, 4.25], [4.7, 7.7, 5.92], [1.84, 0.73, 6.64], [13.32, 8.41, 2.28], [0.2, 8.13, 6.2], [11.28, 5.24, 4.36], [11.47, 4.41, 8.21], [3.62, 8.11, 9.95], [3.49, 6.84, 3.89], [3.63, 10.25, 2.13], [0.3, 6.88, 9.67], [11.46, 5.07, 11.83], [12.64, 10.89, 2.59], [7.25, 4.37, 11.29]], "Ge": [[0.71, 10.82, 12.79], [5.98, 3.2, 6.12], [12.36, 9.75, 11.45], [9.28, 6.2, 3.12], [1.77, 9.16, 0.89], [3.33, 3.4, 2.53], [13.06, 3.31, 11.15], [7.17, 1.72, 4.43], [4.93, 7.73, 0.21], [8.36, 9.2, 6.01], [11.29, 1.61, 6.04], [11.27, 11.21, 4.76], [7.06, 10.82, 4.73], [10.14, 2.23, 0.96], [0.43, 13.26, 4.82], [4.51, 3.05, 13.15], [6.27, 6.12, 9.34], [2.11, 9.95, 9.51], [7.33, 12.49, 11.42], [7.12, 6.41, 12.86], [10.43, 8.87, 4.88], [5.03, 11.03, 7.87], [9.67, 3.55, 11.21], [9.65, 9.35, 13.04], [10.06, 11.61, 8.54], [6.88, 9.84, 11.13], [4.08, 2.36, 4.68], [3.01, 3.43, 11.07], [10.03, 12.85, 6.24], [3.31, 6.89, 7.87], [6.46, 13.14, 7.74], [1.49, 8.35, 4.16], [7.16, 7.03, 6.03], [13.15, 1.37, 7.81], [0.35, 2.8, 1.17], [5.18, 12.94, 2.18], [0.03, 0.86, 11.32], [3.66, 13.07, 12.12]], "S": [[9.98, 2.94, 9.07], [8.23, 13.11, 9.25], [2.67, 7.46, 13.18], [4.49, 5.04, 8.23], [3.31, 1.65, 1.09], [6.88, 1.09, 2.31], [2.55, 10.99, 11.51], [7.95, 5.88, 7.77], [8.23, 7.94, 11.48], [1.25, 4.1, 12.49], [2.1, 2.77, 5.77], [5.24, 12.83, 10.47], [2.32, 1.09, 10.71], [7.27, 5.84, 4.11], [4.68, 4.71, 1.26], [8.73, 9.69, 8.15], [7.01, 11.11, 2.6], [2.79, 11.42, 8.01], [9.69, 8.38, 2.82], [11.68, 3.85, 1.23], [5.6, 9.79, 12.98], [5.4, 1.63, 7.82], [1.3, 4.34, 2.6], [12.71, 13.27, 9.45], [4.08, 0.07, 4.27], [13.08, 11.5, 6.04], [11.67, 8.13, 12.81], [10.12, 1.55, 12.23], [10.38, 10.78, 11.24], [9.2, 2.64, 3.96]]}}, "density": {"method": "The volume that VASP's r²SCAN+rVV10 gave after the learned potential's quench.", "known_error": "It was about 4% under the measured density in 32 chalcogenide glasses and films.", "g_per_cm3": 4.19}, "thermal_conductivity": {"method": "Calculated by the harmonic theory of Allen and Feldman, in r²SCAN+rVV10 without spin, by our plane-wave PAW DFT code. That relaxed the cell's atoms again at its volume, to 0.003 eV/Å, and found its force constants by perturbation theory, at 300 eV and Γ. They were interpolated to 4×4×4 wavevectors, with the long-ranged forces of the Born charges. A mode's diffusivity sums its couplings to the others by the heat flux, and we gave that sum's delta function a Gaussian's standard deviation of 0.55 meV, which is four spacings of the lower half of the modes. The modes have Bose–Einstein statistics, and the structure is frozen at every temperature. Anharmonicity, the long free paths of sound waves, any electrons' heat and a film's interfaces are left out.", "known_error": "It usually reads low, and it failed its check on changes. For about 35 chalcogenide glasses and films at room temperature, it gave a median of about 0.75 of the measured value, and 0.6 to 1.15 for eight in ten. Most bulk selenides read about 0.7, as did Ge₂Sb₂Te₅, the best-measured film, while one laboratory's films and two Te-rich glasses mostly read high. It followed the changes among bulk Ge–Ga–Se glasses, but among like tellurides it did worse than assuming none. Other temperatures are unchecked, and many such glasses soften or crystallise below 600 K.", "at_300_k_w_per_m_k": 0.232, "along_x_y_and_z_at_300_k_w_per_m_k": [0.259, 0.196, 0.241], "by_temperature_w_per_m_k": {"100 K": 0.197, "150 K": 0.216, "200 K": 0.225, "250 K": 0.229, "300 K": 0.232, "400 K": 0.234, "500 K": 0.236, "600 K": 0.236}}, "dielectric_response": {"method": "Perturbation theory in r²SCAN+rVV10 by our DFT code, on one shifted k-point, with the ions' part from the harmonic modes at Γ. One soft mode can dominate that part in a cell.", "known_error": "These weren't checked against measurements, and defect levels in a quenched cell's gap can inflate them. In 99 chalcogenide cells the electronic constant was a median 6% above that of a method in VASP, and the static one 9%. In this cell, the program warned that the k-points may be too few for this response.", "electronic_dielectric_constant": 12.2, "static_dielectric_constant": 17.4, "mean_born_charges_e": {"As": -0.13, "Ge": 1.83, "S": -2.18}}, "run_times": ["r²SCAN+rVV10 relaxation, perturbation theory with a field and Allen–Feldman sums in our DFT code (100 atoms): 693 s on 16 vCPUs (AMD EPYC)."]}